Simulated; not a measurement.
{"formula": "Ca2Ir3As4", "space_group": "Fmmm", "property": "optical response and colour of a metal", "method": {"name": "r²SCAN", "program": "dft", "known_error": "In our tests on 21 metals, its reflectance near 633 nm missed the measured one by 4 percentage points in the median, but by 19 to 28 in copper, TiN and AuAl₂, and in an earlier test by 38 in VN."}, "notes": ["The spectrum is that of independent particles, without local fields or spin–orbit coupling. The free electrons' damping isn't calculated, but taken as 0.1 eV. The transitions between bands are smeared by 0.1 eV, and their lifetimes, which would smooth peaks and dips, are left out.", "A reflectance is a flat surface's at normal incidence, and the colour is that of its mirror reflection in daylight. They and ε are means over polarisations. The film is free-standing and has that mean ε, and the sunlight is AM1.5G. The sphere is far smaller than the wavelength, and a value for a range is a mean over photon energy.", "The lowest plasmon is taken as the first energy at which ε₁ rises through zero with an ε₂ under 2, or under 5 if that zero is sharp. The strongest peak of energy loss can lie far higher. Over 8 eV ε₁ often grazes zero, so the plasmon can be many eV wide, and another zero could have counted. Its energy hasn't been tested against measurement."], "values": {"unscreened_plasma_energy_of_free_electrons_eV": 2.56, "least_unscreened_plasma_energy_over_polarisations_eV": 2.14, "polarisation_of_plasmon_and_onset": "along c", "lowest_plasmon_eV": 18.57, "interband_onset_eV": null, "reflectance_percent": {"450 nm": 48, "550 nm": 46, "633 nm": 45, "650 nm": 45}, "permittivity_at_633_nm": {"ε1": 15, "ε2": 16}, "interband_ε2": {"0.5 eV": 12, "0.75 eV": 7.4, "1 eV": 13, "1.25 eV": 11, "1.5 eV": 13, "2 eV": 17, "3 eV": 20, "5 eV": 8.1}, "colour_CIELAB": {"L*": 74, "a*": 0, "b*": -2, "C*": 2}, "sunlight_absorbed_by_an_opaque_piece_percent": 55, "daylight_through_a_10_nm_film_percent": 24, "width_of_hyperbolic_range_eV": 0.0, "absorption_of_a_small_sphere_in_water_um2_per_um3": {"400 to 700 nm": 9.5, "700 to 1350 nm": 3.9}, "mean_interband_ε2_from_800_to_2500_nm": 11}, "structure": {"cell": {"a": 5.635, "b": 9.978, "c": 12.573}, "sites": [["Ca", "8i", 0, 0, 0.3662], ["Ir", "4a", 0, 0, 0], ["Ir", "8e", 0.25, 0.25, 0], ["As", "16m", 0, 0.16, 0.1478]], "relaxed_in": "r²SCAN", "starting_structure": "a calculated one from the Alexandria database"}, "ground_state": {"method": "r²SCAN", "program": "dft", "energy_above_hull_meV_per_atom": 121, "magnetic_order": "none"}, "notes_on_the_results": {"notes": ["The free electrons' plasma energy is 2.56 eV (2.2 along a, 2.1 along b and 3.2 along c). The plasmon is given for light polarised along c, where the crystal conducts best. That polarisation's ε₁ first rises through zero at 0.67 eV, but with an ε₂ of 10 that is too damped to count as a plasmon. The lowest zero that is sharp, or has little loss, is the plasmon at 18.57 eV.", "Up to 8 eV, the mean ε₂ of the transitions between bands has a local peak of 20 at 3.0 eV. For light polarised along c, the ε₂ of the transitions between bands is already over 1 at 0.3 eV, the lowest energy that is looked at, so no onset is given. A clear window, in which it stays under 1 just above the plasmon, is looked for only where the plasmon lies under 5 eV.", "Between 0.5 and 5 eV, a small sphere of it in water absorbs with its most prominent peak at 0.63 eV, where its cross-section for each volume is 5.2 μm² per μm³ and ε is −3.9 + 11i for the polarisation that absorbs most. By 5 eV that cross-section has risen further, to 59. The sphere's plasmon needs ε₁ near −3.5 and a small ε₂.", "From 3.16 eV to 6.60 eV, ε₁ is negative for one polarisation and positive for another, and that is the widest of several such stretches. But to count as hyperbolic it has to be larger in size than ε₂ in both, and no such range is 0.05 eV wide. Within that stretch it comes nearest at 3.68 eV, where ε is −2.7 + 12i along a, −5.4 + 17i along b and 3.7 + 12i along c."]}, "run_times": {"this_property": ["r²SCAN single point with independent-particle optics (9 atoms, 384 k-points, 192-point k-mesh for the optics, 144 bands, k·p interpolation between the k-points): 3.6 min on 4 vCPUs (Intel Xeon)."]}}